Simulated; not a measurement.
{"formula": "Cu2CdSnTeSe3", "space_group": "Cm", "property": "point defect", "of": {"defect": "N on Te's site"}, "method": {"name": "HSE06 supercell at one k-point, with the atoms held where r²SCAN+rVV10 left them after a search in PBEsol, and corrected for its size", "program": "VASP 6.6.1, with our DFT code for the band gap and the permittivities, and pydefect 0.10.1 for the correction", "known_error": "Only two deep acceptors' levels were checked, which were 0.06 and 0.13 eV deeper than measured; those tests had no host whose gap r²SCAN closes."}, "notes": ["Charges from +1 to −1 were calculated, in a supercell of 48 atoms whose images lie 11.0 Å apart. There, at one mean-value k-point, away from Γ, VASP relaxed eight defect structures with PBEsol, and then, with r²SCAN+rVV10, the best at each charge that the defect held. A relaxation stops, often at its first step in the second functional, once it is predicted to gain under 4 meV more in the first or 8 meV in the second, and that gain is counted. One that runs out of steps may have up to 50 meV left. The size correction (after Kumagai and Oba) uses a static permittivity of 13.0 to 13.8 by axis, from our DFT code's perturbation theory with r²SCAN. That functional gives this crystal next to no gap, so the permittivity is a rough one, from a coarse k-mesh that avoids the points of high symmetry.", "A shallow level's depth isn't the hybrid's own, since the model takes its mass and permittivity from the study in r²SCAN.", "The remaining notes are on the crystal's structure and ground state.", "r²SCAN+rVV10 puts Cu's and Ag's filled d levels too high, so such a compound's gap is typically 0.6 to 1.1 eV too narrow, and can close."], "caution": "Some of these results are doubtful; see the notes after them.", "values": {"host_band_gap_eV": 0.6, "stable_charges": [0, -1], "transition_levels": [{"charges": "0/-1", "above_valence_band_eV": 0.04, "below_conduction_band_eV": 0.56, "kind": "shallow acceptor"}]}, "structure": {"cell": {"a": 8.385, "b": 8.365, "c": 7.141, "beta": 125.45}, "sites": [["Cu", "4b", 0, 0.237, 0], ["Cd", "2a", 0.4948, 0, 0.4763], ["Sn", "2a", 0.98, 0, 0.4839], ["Te", "2a", 0.383, 0, 0.777], ["Se", "2a", 0.8825, 0, 0.7668], ["Se", "4b", 0.352, 0.257, 0.2074]], "relaxed_in": "r²SCAN+rVV10", "starting_structure": "a calculated one from the Open Quantum Materials Database"}, "ground_state": {"method": "r²SCAN+rVV10", "program": "our DFT code", "energy_above_hull_meV_per_atom": 21, "magnetic_order": "none"}, "repeats": [{"of": "the study of a defect in HSE06", "report": ["Our DFT code repeated one HSE06 run for each charge that counts, on the structure that was picked from VASP's runs, with its own PAW files. Counting from the valence-band top, it has (0/−1) shallow, about 0.041 eV from the valence-band top by a hydrogen-like model (shallow, about 0.037 eV from the valence-band top by a hydrogen-like model). VASP's values are in brackets. Any hydrogen-like estimate comes from our DFT code's own mass. The gap, the step from the supercell's k-point to the true valence-band top and the permittivity weren't repeated. Our DFT code's orbitals weren't examined, so VASP's runs decide which states count. A shallow level is a hydrogen-like estimate, and the search for a deeper state wasn't repeated.", "VASP finds no donor level, and the states that our DFT code repeated give none.", "The repeat doesn't remove any doubt that the notes give."], "run_times": {"this_calculation": ["Our DFT code, HSE06 single point, 2 runs (48 atoms, 1 k-point): 70 s (charged cell) and 70 s on 16 vCPUs (AMD EPYC).", "pydefect, finite-size charge corrections: 3 s on 4 vCPUs (AMD EPYC).", "Our DFT code, r²SCAN+rVV10 single point with band energies (8 atoms, 100 k-points, bands at 26 k-points): 22 s on 4 vCPUs (AMD EPYC).", "Together these used 39 vCPU-minutes."]}}], "notes_on_the_results": {"notes": ["VASP then ran HSE06 on two of the defect's structures and on the perfect cell, with the atoms held. Those are the states that were stable in r²SCAN or might become so, and the hybrid hasn't tested any other charge. The valence-band top is the perfect cell's highest level, moved by r²SCAN's step from its k-point to the true top, and the gap of 0.6 eV is HSE06's by our DFT code. Spin–orbit coupling is left out, and may narrow that gap by up to a few tenths of an eV.", "As the Fermi level rises through the gap, the defect's charge goes from 0 to −1. (0/−1) is shallow: no deeper state of its hole was found, and a hydrogen-like model with a calculated band mass of 0.49 free-electron masses binds it by roughly 0.037 eV. No positive state was found to be stable in the gap.", "Counting from the valence-band top, the study from r²SCAN+rVV10's energies, in the same gap, has (0/−1) shallow, about 0.037 eV from the valence-band top by a hydrogen-like model.", "At a charge of −1, it has 2 Cu at 1.94 Å, 1 Sn at 2.06 Å and 1 Cd at 2.24 Å, where Te had 2 Cu at 2.55 Å, 1 Sn at 2.76 Å and 1 Cd at 2.80 Å, and lies 0.3 Å off the site, and 2 Cu atoms have moved 0.7 to 0.8 Å towards the defect's site.", "In HSE06 some of the charge is in a band at a charge of 0, so that state is left out.", "At a charge of −1, HSE06 leaves a force of 0.7 eV/Å, net of any in the perfect cell, on an atom, so that state might gain up to some tenths of an eV by relaxing.", "These further numbers aren't settled. A state at a charge of 0 isn't counted, since some of the charge is in a band. If it is counted, then by HSE06's own states, at 0 and −1, (0/−1) lies 0.09 eV above the valence-band top. The energy of so spread a hole depends on the cell. At its one k-point, the perfect crystal's highest filled level lies 0.08 eV below the valence-band top, and the hole gains up to 0.11 eV by exchange with itself.", "With so narrow a gap in r²SCAN the bands are far from parabolic, so the band mass is rough, and so is a shallow level's depth. Only the nearest neighbours are listed, so longer bonds may be left out.", "In r²SCAN+rVV10 the crystal's bands meet or nearly do, so its step to the valence-band top is rough."]}, "run_times": {"this_property": ["Our DFT code, r²SCAN single point (8 atoms, 48 k-points): 13 s on 4 vCPUs (AMD EPYC).", "Our DFT code, r²SCAN single point (8 atoms, 420 k-points): 29 s on 16 vCPUs (AMD EPYC).", "Our DFT code, r²SCAN single point with band energies (8 atoms, 245 k-points, bands at 334 k-points): 28 s on 16 vCPUs (AMD EPYC).", "Our DFT code, r²SCAN single point with band energies, 3 runs (8 atoms): from 28 s (100 k-points, bands at 4 k-points) to 79 s (245 k-points, bands at 5 k-points) on 4 vCPUs, summing to 2.7 min.", "Our DFT code, HSE06 single point with band energies, 2 runs (8 atoms, 75 k-points): 2.2 min (bands at 3 k-points) and 2.6 min (bands at 5 k-points) on 16 vCPUs (AMD EPYC).", "Our DFT code, HSE06 single point (8 atoms, 75 k-points): 1.7 min on 16 vCPUs (AMD EPYC).", "Our DFT code, r²SCAN DFPT permittivity and Born charges with their ground state (8 atoms, 45 k-points): 8.8 min on 4 vCPUs (Intel Xeon 6975P-C).", "Our DFT code, r²SCAN DFPT Γ-point phonons with their ground state (8 atoms, 45 k-points): 36 min on 4 vCPUs (AMD EPYC 9R45).", "pydefect, finite-size charge corrections, 8 runs: 2 to 3 s each on 4 vCPUs (AMD EPYC), summing to 18 s.", "Its runs, timed or not, include those on the perfect crystal, and the semilocal search for the defect's structures."]}}